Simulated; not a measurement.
{"formula": "BaSrLaBiO6", "space_group": "P-1", "property": "electronic permittivity and Born charges", "method": {"name": "HSE06 perturbation theory, with the ions held, on the structure from r²SCAN", "program": "dft", "known_error": "In our tests of HSE06 on 19 crystals without moments, the electronic permittivity was typically 2% from the measured one, and at worst 35% too low."}, "notes": ["The indices and the reflectance, at normal incidence, hold well below the gap and above the vibrations, and the polarisability is by Clausius and Mossotti's relation. A single permittivity is a mean over directions, and the single index and the reflectance follow from the mean electronic permittivity. The principal indices are listed lowest first, and the birefringence is their spread.", "Tensors have x along a and y in the plane of a and b, and a Born tensor is that of the atom at its site's listed position, with a row for each direction of the field. An element's sites are numbered in the structure's order.", "The structure's stability wasn't tested in HSE06.", "The values leave out spin–orbit coupling.", "The remaining notes are on the crystal's structure and ground state.", "The gap in r²SCAN is typically 20 to 30% too narrow, by our tests."], "caution": "The crystal's structure or ground state is in some doubt; see the notes after the results.", "values": {"electronic_permittivity": 4.09, "refractive_index": 2.02, "principal_refractive_indices": [2.014, 2.02, 2.03], "birefringence": 0.016, "reflectance_below_the_gap": 0.114, "electronic_polarisability_Å3_per_formula_unit": 20.0, "electronic_permittivity_tensor": [[4.1, 0.02, -0.01], [0.02, 4.1, 0], [-0.01, 0, 4.06]], "born_charges_e": [{"site": "Ba", "mean": 2.64, "tensor": [[2.69, -0.12, 0.03], [-0.15, 2.61, -0.01], [-0.06, -0.05, 2.62]]}, {"site": "Sr", "mean": 2.5, "tensor": [[2.58, 0.16, 0.08], [0.18, 2.54, 0.01], [-0.03, 0.07, 2.39]]}, {"site": "La1", "mean": 4.53, "tensor": [[4.45, 0.36, -0.45], [-0.15, 4.65, 0.15], [0.4, 0.11, 4.48]]}, {"site": "La2", "mean": 4.55, "tensor": [[4.64, -0.23, -0.55], [0.2, 4.46, -0.08], [0.19, -0.3, 4.54]]}, {"site": "Bi1", "mean": 4.93, "tensor": [[4.76, 0.18, 0.39], [-0.11, 5.08, -0.16], [-0.27, -0.07, 4.95]]}, {"site": "Bi2", "mean": 4.97, "tensor": [[5.04, -0.25, 0.31], [0.15, 4.9, 0.02], [-0.19, 0.2, 4.97]]}, {"site": "O1", "mean": -2.42, "tensor": [[-1.94, 0.06, 0.14], [0.13, -1.87, 0.03], [0.11, 0.02, -3.45]]}, {"site": "O2", "mean": -2.45, "tensor": [[-2.6, -0.77, -0.05], [-0.83, -2.85, -0.12], [-0.02, -0.2, -1.91]]}, {"site": "O3", "mean": -2.48, "tensor": [[-2.78, -0.83, -0.05], [-0.81, -2.72, 0.08], [-0.05, 0.05, -1.93]]}, {"site": "O4", "mean": -2.42, "tensor": [[-2.69, 0.78, -0.03], [0.79, -2.7, -0.02], [-0.02, 0.04, -1.85]]}, {"site": "O5", "mean": -2.41, "tensor": [[-2.6, 0.76, -0.09], [0.79, -2.79, 0.1], [-0.09, 0.13, -1.85]]}, {"site": "O6", "mean": -2.45, "tensor": [[-2.11, -0.07, 0.12], [-0.15, -1.76, -0.04], [0.1, -0.02, -3.49]]}]}, "structure": {"cell": {"a": 6.12, "b": 6.2, "c": 8.705, "alpha": 90.3, "beta": 90.54, "gamma": 89.92}, "sites": [["Ba", "2i", 0.0079, 0.5333, 0.75], ["Sr", "2i", 0.4875, 0.0401, 0.7519], ["La", "1a", 0, 0, 0], ["La", "1h", 0.5, 0.5, 0.5], ["Bi", "1b", 0, 0, 0.5], ["Bi", "1e", 0.5, 0.5, 0], ["O", "2i", 0.1003, 0.0134, 0.2669], ["O", "2i", 0.1987, 0.2705, 0.547], ["O", "2i", 0.2244, 0.303, 0.9627], ["O", "2i", 0.2728, 0.8033, 0.5547], ["O", "2i", 0.3138, 0.7807, 0.947], ["O", "2i", 0.4237, 0.5462, 0.234]], "relaxed_in": "r²SCAN", "starting_structure": "a calculated one from the Materials Project"}, "ground_state": {"method": "r²SCAN", "program": "dft", "energy_above_hull_meV_per_atom": 11, "magnetic_order": "none"}, "notes_on_the_results": {"notes": ["The remaining notes are on the crystal's structure and ground state.", "Learned potentials relaxed some other structures of this formula and put them higher, and DFT didn't calculate them, so one may still be lower."]}, "run_times": {"this_property": ["HSE06 single point (20 atoms, 18 k-points): 23 s on 16 vCPUs (Intel Xeon).", "HSE06 DFPT permittivity and Born charges with their ground state (20 atoms, 18 k-points, further k-points of its own for the field's response): 11 min on 16 vCPUs (Intel Xeon).", "Together these used 3.1 vCPU-hours."]}}